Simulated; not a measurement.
{"formula": "Na4Al3Si3O12I", "space_group": "P-43n", "property": "Pockels effect", "method": {"name": "r²SCAN perturbation theory for χ⁽²⁾, the Raman tensors, the Born charges and the vibrations at Γ, in a clamped cell at 0 K and at low optical frequency", "program": "The DFT code, with our own scripts for combining those by Veithen, Gonze and Ghosez's formula", "known_error": "In our tests on ten bulk crystals with gaps over 1.5 eV in r²SCAN, a main entry was typically 16% from the measured one and 0.6 to 1.3 times it, but three or four times off against films of AlN and GaN, and other entries were rougher."}, "notes": ["r is in Voigt's notation, with x, y and z along a, b and c. Symmetry gives the entries that aren't listed, and all change sign in the inverted crystal.", "Each largest value is over all polarisations of the light and directions of the field. The field's sense, which isn't given, is the one that makes r positive, and its parts' signs follow that.", "A field E changes the refractive index n by −n³rE/2.", "A direction in square brackets is a lattice vector's.", "The values leave out spin–orbit coupling.", "The remaining notes are on the crystal's structure and ground state.", "The gap in r²SCAN is typically 20 to 30% too narrow, by our tests.", "With spin–orbit coupling a gap in r²SCAN is usually too narrow, so it needn't be nearer the real one than the gap without."], "caution": "Some of these results are doubtful; see the notes after them.", "structure": {"cell": {"a": 9.007}, "sites": [["Na", "8e", 0.199, 0.199, 0.199], ["Al", "6c", 0.25, 0.5, 0], ["Si", "6d", 0.25, 0, 0.5], ["O", "24i", 0.0519, 0.3584, 0.6514], ["I", "2a", 0, 0, 0]], "relaxed_in": "r²SCAN", "starting_structure": "a measured one from the Crystallography Open Database"}, "values": {"largest_r_pm_per_V": 0.25, "largest_n3r_pm_per_V": 0.89, "largest_n3r_over_the_permittivity_along_the_field_pm_per_V": 0.17, "of_the_largest_r": {"light_polarised": "along [111]", "field": "along [111]", "electrons_part_pm_per_V": 0.32, "ions_part_pm_per_V": -0.07, "clamped_permittivity_along_the_field": 5.24, "vibrations_that_give_most": [{"frequency_cm-1": 99, "part_pm_per_V": -0.24, "kinetic_energy": "74% on O and 14% on Na"}, {"frequency_cm-1": 150, "part_pm_per_V": 0.21, "kinetic_energy": "87% on Na"}]}, "r_pm_per_V": {"r41": -0.21}, "electrons_parts_pm_per_V": {"r41": -0.28}, "ions_parts_pm_per_V": {"r41": 0.06}, "refractive_index": 1.533}, "ground_state": {"method": "r²SCAN", "program": "dft", "energy_above_hull_meV_per_atom": 0, "magnetic_order": "none"}, "notes_on_the_results": {"notes": ["The electrons' response keeps r²SCAN's own gap, which is about 4.8 eV on its k-mesh, though a mesh can miss the band edges. The cell is clamped, as above its acoustic resonances, so the part that a piezoelectric strain adds is left out.", "An error of 0.06 eV/Å² in the force constants could change the largest r by up to about 0.04 pm/V.", "The product n³r is largest for about the same light and field as r.", "The ratio of n³r to the clamped permittivity along the field is largest for about the same light and field as r.", "The remaining notes are on the crystal's structure and ground state.", "The ground state's band edges weren't searched for again with spin–orbit coupling, so its gap with that may be too wide."]}, "run_times": {"this_property": ["r²SCAN DFPT Raman tensors and χ⁽²⁾ with their ground state (46 atoms, 2×2×2 k-mesh, 4×4×4 k-mesh for the field's response in a reduced basis): 33 min on 16 vCPUs (Intel Xeon).", "r²SCAN DFPT Γ-point phonons, permittivity and Born charges with their ground state (46 atoms, 3×3×3 k-mesh): 16 min on 16 vCPUs (Intel Xeon).", "Together these used 13 vCPU-hours."]}}